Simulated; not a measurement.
{"series": "Wet etching of Si(OH)₂F–OSiH₃, with 1 further water molecule", "what_changes": "the etchant", "about": "These values are gathered from the members' own records, and the series may have further members that aren't given here. A pair of members is compared in the methods that have both. The methods disagree on it if two put it in opposite orders, each by more than any stated margin, and it's otherwise too close to tell if one is within that margin. Signs are counted likewise. A percentage is null where the mean size is within the margin. Agreement between methods doesn't show that they're right.", "quantities": [{"quantity": "the free-energy barrier at 25 °C, in kJ/mol, as the largest rise from the separate reactants, their complex or an intermediate", "methods_and_checks": ["Each cluster is a free molecule, whose name gives the bond that breaks after a dash, or as atoms 1 and 2 of its SMILES, and one step's rate isn't a film's etch rate. The functionals' values are def2-TZVPD single points by PySCF 2.15.1, in SMD water unless another continuum is named, on B3LYP-D4's structures, which a learned potential proposed, and with B3LYP-D4's vibrations. Any CCSD(T) is Psi4 1.11's DLPNO, with MP2's correction to the basis limit and ωB97M-V's solvation. The separate reactants are the cluster alone, and the etchant with its waters, each at 1 mol/L but for water, which is pure. Every method's barrier is along the path whose top is the lowest found by ωB97M-V, though it may start from a minimum beside that path, and every method's highest free energy is on that same path, which needn't be the lowest by the other methods. These calculations missed their check against measurements. ωB97M-V's barriers are 13 kJ/mol (17%) off on average for molecules in water, and order 49 of 53 clearly different pairs rightly, but its differences are about as far off as the measured ones are large. Against films' etch rates it's 27 kJ/mol (30%) off for Si, Ge and their compounds, and 44 (54%) too low for metals' oxides. It orders only 24 of 35 clear pairs of films rightly, and wrongly makes nitride faster than silica in dilute HF, and Ge slower than Si in H₂O₂.", {"for": ["OH⁻", "H₃O⁺ (hydrolysis)", "F⁻", "HF₂⁻"], "about": "The continuum alone hydrates a small ion too weakly, so with few waters the separate reactants lie too high, by tens of kJ/mol where there are none, and the levels above them are too low. The barrier can still be much higher, with so little water to carry a proton or hydrate the group that leaves."}, {"for": ["OH⁻", "H₃O⁺ (hydrolysis)"], "about": "Water's own path also runs in such a bath, so a barrier above water's doesn't mean that this etchant slows the step."}], "members": [{"member": "water", "note": "Associative. Its record lists a doubt.", "ωB97M-V": 80.7, "PBE0-D3(BJ)": 78.6, "r²SCAN-D4": 69.3, "LC-ωPBE-D3(BJ)": 80.1, "CCSD(T)": 91.4, "ωB97M-V in C-PCM": 86.7}, {"member": "OH⁻", "note": "Associative.", "ωB97M-V": 48.2, "PBE0-D3(BJ)": 52.4, "r²SCAN-D4": 47.8, "LC-ωPBE-D3(BJ)": 50.0, "CCSD(T)": 52.6, "ωB97M-V in C-PCM": 43.6}, {"member": "H₃O⁺ (hydrolysis)", "note": "Associative. Its record lists a doubt.", "ωB97M-V": 81.3, "PBE0-D3(BJ)": 84.8, "r²SCAN-D4": 82.9, "LC-ωPBE-D3(BJ)": 84.1, "CCSD(T)": 86.0, "ωB97M-V in C-PCM": 78.1}, {"member": "F⁻", "note": "Associative.", "ωB97M-V": 64.1, "PBE0-D3(BJ)": 56.2, "r²SCAN-D4": 54.0, "LC-ωPBE-D3(BJ)": 67.5, "CCSD(T)": 63.9, "ωB97M-V in C-PCM": 58.0}, {"member": "HF₂⁻", "note": "Associative.", "ωB97M-V": 31.7, "PBE0-D3(BJ)": 36.9, "r²SCAN-D4": 29.6, "LC-ωPBE-D3(BJ)": 40.0, "CCSD(T)": 34.0, "ωB97M-V in C-PCM": 35.0}, {"member": "H₃PO₄", "note": "Associative.", "ωB97M-V": 57.5, "PBE0-D3(BJ)": 55.4, "r²SCAN-D4": 50.1, "LC-ωPBE-D3(BJ)": 53.9, "CCSD(T)": 67.5, "ωB97M-V in C-PCM": 60.8}], "agreement": {"margin": 4.0, "all methods": {"on_each_member's_sign": {"agree": 6, "disagree": 0}, "on_each_pair's_order": {"agree": 11, "disagree": 1, "too_close_to_tell": 3}}, "PBE0-D3(BJ) against ωB97M-V": {"on_each_member's_sign": {"agree": 6, "disagree": 0}, "on_each_pair's_order": {"agree": 11, "disagree": 0, "too_close_to_tell": 4}, "mean_difference": 0.133, "mean_absolute_difference_as_percent_of_the_mean_size": 6.9, "mean_absolute_difference_in_changes_between_members_as_percent_of_their_mean_size": 25.6}, "r²SCAN-D4 against ωB97M-V": {"on_each_member's_sign": {"agree": 6, "disagree": 0}, "on_each_pair's_order": {"agree": 12, "disagree": 0, "too_close_to_tell": 3}, "mean_difference": -4.97, "mean_absolute_difference_as_percent_of_the_mean_size": 9.1, "mean_absolute_difference_in_changes_between_members_as_percent_of_their_mean_size": 28.2}, "LC-ωPBE-D3(BJ) against ωB97M-V": {"on_each_member's_sign": {"agree": 6, "disagree": 0}, "on_each_pair's_order": {"agree": 13, "disagree": 0, "too_close_to_tell": 2}, "mean_difference": 2.02, "mean_absolute_difference_as_percent_of_the_mean_size": 5.6, "mean_absolute_difference_in_changes_between_members_as_percent_of_their_mean_size": 20.6}, "CCSD(T) against ωB97M-V": {"on_each_member's_sign": {"agree": 6, "disagree": 0}, "on_each_pair's_order": {"agree": 13, "disagree": 0, "too_close_to_tell": 2}, "mean_difference": 5.32, "mean_absolute_difference_as_percent_of_the_mean_size": 8.9, "mean_absolute_difference_in_changes_between_members_as_percent_of_their_mean_size": 22.1}, "ωB97M-V in C-PCM against ωB97M-V": {"on_each_member's_sign": {"agree": 6, "disagree": 0}, "on_each_pair's_order": {"agree": 13, "disagree": 0, "too_close_to_tell": 2}, "mean_difference": -0.217, "mean_absolute_difference_as_percent_of_the_mean_size": 7.3, "mean_absolute_difference_in_changes_between_members_as_percent_of_their_mean_size": 25.8}}}, {"quantity": "the path's highest free energy above the separate reactants at 25 °C, in kJ/mol", "methods_and_checks": ["Each cluster is a free molecule, whose name gives the bond that breaks after a dash, or as atoms 1 and 2 of its SMILES, and one step's rate isn't a film's etch rate. The functionals' values are def2-TZVPD single points by PySCF 2.15.1, in SMD water unless another continuum is named, on B3LYP-D4's structures, which a learned potential proposed, and with B3LYP-D4's vibrations. Any CCSD(T) is Psi4 1.11's DLPNO, with MP2's correction to the basis limit and ωB97M-V's solvation. The separate reactants are the cluster alone, and the etchant with its waters, each at 1 mol/L but for water, which is pure. Every method's barrier is along the path whose top is the lowest found by ωB97M-V, though it may start from a minimum beside that path, and every method's highest free energy is on that same path, which needn't be the lowest by the other methods. These calculations missed their check against measurements. ωB97M-V's barriers are 13 kJ/mol (17%) off on average for molecules in water, and order 49 of 53 clearly different pairs rightly, but its differences are about as far off as the measured ones are large. Against films' etch rates it's 27 kJ/mol (30%) off for Si, Ge and their compounds, and 44 (54%) too low for metals' oxides. It orders only 24 of 35 clear pairs of films rightly, and wrongly makes nitride faster than silica in dilute HF, and Ge slower than Si in H₂O₂.", {"for": ["OH⁻", "H₃O⁺ (hydrolysis)", "F⁻", "HF₂⁻"], "about": "The continuum alone hydrates a small ion too weakly, so with few waters the separate reactants lie too high, by tens of kJ/mol where there are none, and the levels above them are too low. The barrier can still be much higher, with so little water to carry a proton or hydrate the group that leaves."}, {"for": ["OH⁻", "H₃O⁺ (hydrolysis)"], "about": "Water's own path also runs in such a bath, so a barrier above water's doesn't mean that this etchant slows the step."}], "members": [{"member": "water", "ωB97M-V": 80.7, "PBE0-D3(BJ)": 78.6, "r²SCAN-D4": 69.3, "LC-ωPBE-D3(BJ)": 80.1, "CCSD(T)": 91.4, "ωB97M-V in C-PCM": 86.7}, {"member": "OH⁻", "ωB97M-V": 5.2, "PBE0-D3(BJ)": 6.9, "r²SCAN-D4": -0.4, "LC-ωPBE-D3(BJ)": 11.1, "CCSD(T)": 9.7, "ωB97M-V in C-PCM": -13.5}, {"member": "H₃O⁺ (hydrolysis)", "ωB97M-V": 81.3, "PBE0-D3(BJ)": 84.8, "r²SCAN-D4": 82.9, "LC-ωPBE-D3(BJ)": 84.1, "CCSD(T)": 86.0, "ωB97M-V in C-PCM": 78.1}, {"member": "F⁻", "ωB97M-V": 22.3, "PBE0-D3(BJ)": 22.4, "r²SCAN-D4": 10.2, "LC-ωPBE-D3(BJ)": 34.3, "CCSD(T)": 21.3, "ωB97M-V in C-PCM": 19.0}, {"member": "HF₂⁻", "ωB97M-V": 31.7, "PBE0-D3(BJ)": 36.8, "r²SCAN-D4": 25.5, "LC-ωPBE-D3(BJ)": 40.0, "CCSD(T)": 34.0, "ωB97M-V in C-PCM": 35.0}, {"member": "H₃PO₄", "ωB97M-V": 57.5, "PBE0-D3(BJ)": 55.4, "r²SCAN-D4": 50.1, "LC-ωPBE-D3(BJ)": 53.9, "CCSD(T)": 67.5, "ωB97M-V in C-PCM": 60.8}], "agreement": {"margin": 4.0, "all methods": {"on_each_member's_sign": {"agree": 5, "disagree": 1}, "on_each_pair's_order": {"agree": 14, "disagree": 1}}, "PBE0-D3(BJ) against ωB97M-V": {"on_each_member's_sign": {"agree": 6, "disagree": 0}, "on_each_pair's_order": {"agree": 14, "disagree": 0, "too_close_to_tell": 1}, "mean_difference": 1.03, "mean_absolute_difference_as_percent_of_the_mean_size": 5.2, "mean_absolute_difference_in_changes_between_members_as_percent_of_their_mean_size": 9.4}, "r²SCAN-D4 against ωB97M-V": {"on_each_member's_sign": {"agree": 5, "disagree": 0, "too_close_to_tell": 1}, "on_each_pair's_order": {"agree": 14, "disagree": 0, "too_close_to_tell": 1}, "mean_difference": -6.85, "mean_absolute_difference_as_percent_of_the_mean_size": 15.9, "mean_absolute_difference_in_changes_between_members_as_percent_of_their_mean_size": 15.0}, "LC-ωPBE-D3(BJ) against ωB97M-V": {"on_each_member's_sign": {"agree": 6, "disagree": 0}, "on_each_pair's_order": {"agree": 14, "disagree": 0, "too_close_to_tell": 1}, "mean_difference": 4.13, "mean_absolute_difference_as_percent_of_the_mean_size": 11.9, "mean_absolute_difference_in_changes_between_members_as_percent_of_their_mean_size": 18.5}, "CCSD(T) against ωB97M-V": {"on_each_member's_sign": {"agree": 6, "disagree": 0}, "on_each_pair's_order": {"agree": 14, "disagree": 0, "too_close_to_tell": 1}, "mean_difference": 5.2, "mean_absolute_difference_as_percent_of_the_mean_size": 11.9, "mean_absolute_difference_in_changes_between_members_as_percent_of_their_mean_size": 14.1}, "ωB97M-V in C-PCM against ωB97M-V": {"on_each_member's_sign": {"agree": 5, "disagree": 1}, "on_each_pair's_order": {"agree": 14, "disagree": 0, "too_close_to_tell": 1}, "mean_difference": -2.1, "mean_absolute_difference_as_percent_of_the_mean_size": 13.6, "mean_absolute_difference_in_changes_between_members_as_percent_of_their_mean_size": 25.8}}}, {"quantity": "the free energy of the whole reaction with the neutral reagent, between separate molecules with no explicit water at 25 °C, in kJ/mol", "methods_and_checks": ["Each cluster is a free molecule, whose name gives the bond that breaks after a dash, or as atoms 1 and 2 of its SMILES, and one step's rate isn't a film's etch rate. The functionals' values are def2-TZVPD single points by PySCF 2.15.1, in SMD water unless another continuum is named, on B3LYP-D4's structures, which a learned potential proposed, and with B3LYP-D4's vibrations. Any CCSD(T) is Psi4 1.11's DLPNO, with MP2's correction to the basis limit and ωB97M-V's solvation. The separate reactants are the cluster alone, and the etchant with its waters, each at 1 mol/L but for water, which is pure.", "Against eight measured equilibria, ωB97M-V's net reactions are 28 kJ/mol (109%) too favourable for the four in which HF replaces a borate's OH, and 6 (47%) off on average for the rest.", {"for": ["HF"], "about": "Against the NBS tables (Wagman et al., J. Phys. Chem. Ref. Data 11, Suppl. 2, 1982), ωB97M-V in SMD hydrates a lone HF 14 kJ/mol (43%) too weakly, and a water 4 kJ/mol (16%) too strongly, which by itself makes the side with HF too high."}], "members": [{"member": "water", "ωB97M-V": 3.5, "PBE0-D3(BJ)": 3.8, "r²SCAN-D4": 2.5, "LC-ωPBE-D3(BJ)": 5.3, "CCSD(T)": 6.0, "ωB97M-V in C-PCM": 4.3}, {"member": "HF", "ωB97M-V": -25.3, "PBE0-D3(BJ)": -23.9, "r²SCAN-D4": -28.9, "LC-ωPBE-D3(BJ)": -22.0, "CCSD(T)": -24.2, "ωB97M-V in C-PCM": -21.9}, {"member": "H₃PO₄", "ωB97M-V": 17.0, "PBE0-D3(BJ)": 16.9, "r²SCAN-D4": 16.9, "LC-ωPBE-D3(BJ)": 16.7, "CCSD(T)": 17.7, "ωB97M-V in C-PCM": 18.8}], "agreement": {"margin": 4.0, "all methods": {"on_each_member's_sign": {"agree": 2, "disagree": 0, "too_close_to_tell": 1}, "on_each_pair's_order": {"agree": 3, "disagree": 0}}, "PBE0-D3(BJ) against ωB97M-V": {"on_each_member's_sign": {"agree": 2, "disagree": 0, "too_close_to_tell": 1}, "on_each_pair's_order": {"agree": 3, "disagree": 0}, "mean_difference": 0.533, "mean_absolute_difference_as_percent_of_the_mean_size": 3.9, "mean_absolute_difference_in_changes_between_members_as_percent_of_their_mean_size": 3.5}, "r²SCAN-D4 against ωB97M-V": {"on_each_member's_sign": {"agree": 2, "disagree": 0, "too_close_to_tell": 1}, "on_each_pair's_order": {"agree": 3, "disagree": 0}, "mean_difference": -1.57, "mean_absolute_difference_as_percent_of_the_mean_size": 10.3, "mean_absolute_difference_in_changes_between_members_as_percent_of_their_mean_size": 8.3}, "LC-ωPBE-D3(BJ) against ωB97M-V": {"on_each_member's_sign": {"agree": 2, "disagree": 0, "too_close_to_tell": 1}, "on_each_pair's_order": {"agree": 3, "disagree": 0}, "mean_difference": 1.6, "mean_absolute_difference_as_percent_of_the_mean_size": 11.8, "mean_absolute_difference_in_changes_between_members_as_percent_of_their_mean_size": 8.5}, "CCSD(T) against ωB97M-V": {"on_each_member's_sign": {"agree": 2, "disagree": 0, "too_close_to_tell": 1}, "on_each_pair's_order": {"agree": 3, "disagree": 0}, "mean_difference": 1.43, "mean_absolute_difference_as_percent_of_the_mean_size": 9.4, "mean_absolute_difference_in_changes_between_members_as_percent_of_their_mean_size": 4.3}, "ωB97M-V in C-PCM against ωB97M-V": {"on_each_member's_sign": {"agree": 2, "disagree": 0, "too_close_to_tell": 1}, "on_each_pair's_order": {"agree": 3, "disagree": 0}, "mean_difference": 2.0, "mean_absolute_difference_as_percent_of_the_mean_size": 13.1, "mean_absolute_difference_in_changes_between_members_as_percent_of_their_mean_size": 6.1}}}]}